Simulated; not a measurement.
{"material": "amorphous SiO₂/largely crystalline HfO₂ with an oxide layer of 50% Al and 50% Ta", "family": "dipole layers between amorphous silica and largely crystalline hafnia", "design": {"dopant": "Ta", "codopant": "Al", "share": 50}, "added_cations_1e14_per_cm2": {"Al": 3.63, "Ta": 3.63}, "method": "Learned potentials made this structure. NEP89 quenched the two films, and PET-MAD relaxed them, and then, with every mass set to 25 u, melted the middle of the stack at 5000 K, held it at 3200 K for 4.5 ps, cooled it to 1400 K in 9 ps and then to 100 K, and relaxed it. r²SCAN at 500 eV (PAW, Γ point, dipole correction) then relaxed it for up to 12 steps, towards 0.12 eV/Å. Atoms tagged 0 stayed where the potentials put them, and those tagged 2 moved as one body. The undoped stacks' and crystalline oxides' values were calculated beforehand in the DFT code, with the same PAW files. A threshold shift is the vacuum step of a blank, which is the same stack with a layer of HfO₂, less this stack's.", "check_against_measurements": "This method missed its check: for six elements, differences between mean shifts were 0.32 V off, where 0.25 was allowed and predicting no change gives 0.44. That supports a large change's direction, and not its size. The other quantities are unchecked. Measured with Al alone, in other stacks: +40 mV for each 10¹⁴/cm² (Suarez-Segovia et al., IEEE Electron Device Letters), and +0.12 V for 0.56 nm of its oxide (Zheng et al., IEEE Transactions on Electron Devices, 2022).", "limits": "There is no silicon channel, gate metal or fixed charge, and the layer was put at the interface by hand. The potentials have no explicit long-range electrostatics. PET-MAD's energies favour large dipoles more than r²SCAN's do, so it probably exaggerates differences between layers. The slab's free faces can set its gap. The melt's height is fixed by an assumed volume for each oxide, which the added thickness mostly repeats.", "note": "This is one small glass. Its step scatters from glass to glass by 0.6 to 1.2 V, depending on the layer, so only the mean of many is a prediction. A state's shares are as the DFT code divides it among the atoms, and another division would give other shares.", "zero_of_the_shifts": "The blank only adds HfO₂ to HfO₂, which should shift nothing, yet its vacuum step lies 0.26 ± 0.05 V from that of the stack with no layer, for an unknown cause. So the zero of these shifts is unsure by about that much, and those from the blank were mostly more negative than the measured ones.", "threshold_shift_of_all_cells_V": {"mean": 0.101, "standard_error": 0.066, "cells": 125, "mean_from_the_stack_with_no_layer": 0.368}, "r2SCAN": {"vacuum_step_hafnia_less_silica_eV": -2.155, "slab_gap_eV": 3.341, "highest_filled_state_shares": {"O": 0.94, "Si": 0.0, "Hf": 0.0, "Ta": 0.01, "Al": 0.05}, "lowest_empty_state_shares": {"O": 0.35, "Si": 0.01, "Hf": 0.08, "Ta": 0.56, "Al": 0.0}, "threshold_shift_V": 0.156, "largest_force_left_eV_per_angstrom": 0.107, "dopants": {"Al": {"effective_coordination_number": 3.85, "oxygen_bond_angstrom": 1.764, "share_of_its_oxygens_on_Si": 0.23, "share_of_its_oxygens_on_Hf": 0.38}, "Ta": {"effective_coordination_number": 4.53, "oxygen_bond_angstrom": 1.914, "share_of_its_oxygens_on_Si": 0.42, "share_of_its_oxygens_on_Hf": 0.37}}, "Si_O_Si_bridges": 43, "oxygens_on_one_Si": 10, "O_O_bonds": 0}, "HSE06_on_that_structure": {"vacuum_step_hafnia_less_silica_eV": -2.287, "slab_gap_eV": 4.481}, "structure_from_the_learned_potentials": {"cell_angstrom": [10.5, 10.5, 29.0], "elements": "O O O O Si O O Si O O O Si O O Si O O Si O O O O O O O O O O Si O Si O Si O O Si O Si O O O O Si O Si O O Si O O Si Si Si O O Si O O O O O Si Si O Si Si O Si Si Si O O O O O O O O O O O Hf Hf O Hf Hf O O O O O O O O O O O O O Hf O Hf O Hf O O O Hf O O O O Hf O O O O O Hf O Hf O Hf Hf Hf Hf Hf Hf Hf Hf O O O Hf Hf O O Hf O O O Hf O Hf Ta O O O O O O O Ta O O Ta Ta O O Al O Al Al O O Al O O", "tags": "101111010100111100110011010010011000100010010101010101110000000101001001112111112221212111222121222222121211122211112212112111112122122222221112111111111111111111111111", "positions_angstrom": [[0.822, 1.545, 9.98], [8.316, 8.392, 5.323], [5.82, 5.352, 12.128], [1.697, 3.842, 10.227], [3.337, 3.653, 10.112], [9.159, 6.068, 13.905], [6.318, 6.711, 5.144], [5.05, 3.99, 12.572], [1.421, 1.264, 5.398], [5.98, 1.088, 10.206], [6.534, 1.057, 5.823], [5.37, 5.598, 5.836], [3.856, 10.063, 10.025], [4.047, 4.964, 9.43], [9.215, 1.543, 12.656], [0.931, 0.261, 15.264], [9.181, 1.003, 5.464], [1.27, 0.757, 8.695], [8.831, 2.003, 14.17], [7.857, 1.019, 11.957], [0.269, 9.429, 5.599], [5.67, 9.144, 5.631], [6.542, 7.299, 13.867], [3.3, 7.562, 8.835], [2.613, 5.385, 7.439], [7.523, 7.121, 11.494], [7.86, 4.992, 8.0], [8.038, 2.604, 7.181], [6.172, 6.918, 12.279], [3.978, 0.631, 5.599], [2.709, 4.539, 6.055], [9.251, 6.245, 9.814], [2.742, 8.831, 9.721], [3.137, 3.019, 6.352], [5.168, 0.045, 7.896], [8.206, 8.943, 8.223], [1.474, 9.66, 9.137], [0.126, 0.5, 5.981], [1.202, 4.577, 5.462], [2.591, 0.856, 7.768], [3.798, 3.642, 11.629], [9.595, 8.329, 7.644], [6.825, 8.054, 5.905], [10.04, 7.76, 11.774], [2.78, 1.459, 6.267], [3.859, 2.254, 9.39], [8.992, 4.563, 5.66], [8.863, 7.52, 10.733], [10.44, 6.802, 5.67], [6.045, 2.716, 12.412], [10.389, 5.257, 6.143], [0.844, 10.187, 13.703], [3.793, 6.082, 8.279], [10.163, 0.255, 12.797], [9.581, 3.618, 9.674], [6.241, 1.22, 11.817], [3.939, 5.173, 5.167], [8.042, 10.459, 7.657], [7.034, 8.044, 7.534], [0.086, 0.824, 7.594], [4.993, 6.322, 7.236], [9.786, 8.22, 6.029], [7.77, 4.099, 6.65], [8.391, 8.803, 9.81], [9.235, 4.966, 8.87], [4.676, 0.792, 9.3], [6.305, 4.276, 5.992], [5.329, 0.082, 6.273], [0.322, 2.996, 10.504], [7.97, 1.132, 6.546], [10.423, 5.112, 7.778], [2.547, 8.383, 11.25], [9.942, 8.843, 18.089], [9.907, 5.338, 18.205], [5.767, 7.133, 23.802], [7.386, 8.587, 18.638], [4.62, 3.602, 20.145], [7.403, 5.644, 18.578], [4.101, 3.49, 16.474], [4.205, 8.725, 18.293], [8.529, 1.882, 22.04], [1.809, 8.879, 23.428], [4.396, 0.13, 22.329], [3.848, 0.422, 16.363], [9.643, 3.632, 22.329], [5.866, 5.263, 19.759], [5.808, 5.376, 21.846], [9.867, 7.166, 20.143], [8.987, 0.089, 16.468], [7.444, 1.705, 18.01], [8.209, 7.128, 23.854], [2.957, 0.129, 23.853], [3.28, 5.38, 22.041], [4.561, 5.476, 18.261], [0.516, 7.132, 23.8], [1.926, 3.7, 20.015], [5.767, 3.629, 23.804], [0.559, 8.878, 21.843], [2.957, 3.629, 23.856], [1.809, 5.379, 23.428], [8.208, 0.129, 23.852], [7.061, 8.878, 23.429], [1.905, 7.292, 19.412], [1.809, 1.877, 23.428], [1.709, 7.774, 16.28], [0.557, 5.38, 21.842], [1.944, 0.12, 20.01], [0.816, 8.993, 19.735], [5.082, 7.109, 20.259], [3.28, 1.881, 22.04], [8.531, 8.879, 22.039], [8.529, 5.38, 22.038], [8.751, 7.072, 18.344], [7.156, 3.533, 19.877], [1.514, 6.356, 13.706], [2.071, 5.206, 17.998], [8.208, 3.631, 23.856], [5.807, 1.871, 21.846], [3.182, 6.937, 17.762], [0.557, 1.871, 21.844], [3.342, 3.656, 18.448], [4.606, 0.161, 20.104], [7.06, 1.878, 23.43], [5.726, 8.95, 19.716], [3.358, 0.224, 18.241], [0.803, 5.4, 19.66], [0.883, 1.919, 19.759], [8.698, 3.627, 18.542], [4.394, 3.631, 22.332], [6.072, 1.828, 19.727], [2.957, 7.129, 23.854], [5.808, 8.877, 21.846], [4.797, 1.884, 18.192], [9.646, 0.13, 22.327], [7.06, 5.379, 23.43], [3.28, 8.88, 22.039], [0.517, 3.631, 23.798], [4.395, 7.131, 22.329], [5.767, 0.131, 23.802], [0.516, 0.13, 23.8], [9.862, 10.485, 20.195], [8.596, 0.062, 18.597], [3.751, 6.295, 15.853], [9.646, 7.13, 22.327], [8.138, 1.799, 15.898], [10.124, 2.706, 11.946], [8.662, 3.457, 16.5], [2.214, 1.98, 18.203], [4.487, 4.213, 14.018], [6.332, 1.763, 15.539], [2.24, 10.38, 12.966], [5.213, 0.155, 12.53], [7.72, 6.399, 14.992], [0.268, 8.691, 14.27], [8.583, 7.392, 16.319], [0.42, 9.281, 16.324], [3.803, 9.272, 12.453], [9.854, 1.85, 18.478], [5.06, 7.939, 11.798], [4.778, 1.86, 16.333], [6.514, 5.164, 15.682], [2.592, 7.11, 14.769], [0.033, 7.082, 13.291], [9.93, 3.715, 20.205], [3.575, 8.365, 14.023], [4.753, 4.852, 15.569], [7.119, 0.132, 19.991], [1.564, 9.826, 17.703]]}, "structure_after_r2SCAN": {"cell_angstrom": [10.5, 10.5, 29.0], "elements": "O O O O Si O O Si O O O Si O O Si O O Si O O O O O O O O O O Si O Si O Si O O Si O Si O O O O Si O Si O O Si O O Si Si Si O O Si O O O O O Si Si O Si Si O Si Si Si O O O O O O O O O O O Hf Hf O Hf Hf O O O O O O O O O O O O O Hf O Hf O Hf O O O Hf O O O O Hf O O O O O Hf O Hf O Hf Hf Hf Hf Hf Hf Hf Hf O O O Hf Hf O O Hf O O O Hf O Hf Ta O O O O O O O Ta O O Ta Ta O O Al O Al Al O O Al O O", "tags": "101111010100111100110011010010011000100010010101010101110000000101001001112111112221212111222121222222121211122211112212112111112122122222221112111111111111111111111111", "positions_angstrom": [[0.82, 1.563, 9.966], [8.316, 8.392, 5.323], [5.868, 5.425, 12.253], [1.762, 3.828, 10.277], [3.402, 3.656, 10.151], [9.366, 6.12, 13.952], [6.318, 6.711, 5.144], [5.165, 3.999, 12.595], [1.421, 1.264, 5.398], [6.094, 1.074, 10.182], [6.534, 1.057, 5.823], [5.37, 5.598, 5.836], [3.944, 10.059, 10.059], [4.076, 4.955, 9.419], [9.334, 1.556, 12.715], [1.158, 0.319, 15.31], [9.181, 1.003, 5.464], [1.27, 0.757, 8.695], [8.988, 2.024, 14.235], [7.983, 1.022, 12.0], [0.269, 9.429, 5.599], [5.67, 9.144, 5.631], [6.747, 7.358, 13.942], [3.314, 7.56, 8.86], [2.613, 5.385, 7.439], [7.679, 7.066, 11.561], [7.86, 4.992, 8.0], [8.038, 2.604, 7.181], [6.33, 6.965, 12.367], [3.978, 0.631, 5.599], [2.709, 4.539, 6.055], [9.316, 6.256, 9.803], [2.805, 8.842, 9.761], [3.137, 3.019, 6.352], [5.168, 0.045, 7.896], [8.206, 8.943, 8.223], [1.528, 9.681, 9.203], [0.126, 0.5, 5.981], [1.202, 4.577, 5.462], [2.591, 0.856, 7.768], [3.889, 3.697, 11.665], [9.595, 8.329, 7.644], [6.825, 8.054, 5.905], [10.168, 7.77, 11.774], [2.78, 1.459, 6.267], [3.92, 2.24, 9.448], [8.992, 4.563, 5.66], [8.968, 7.524, 10.742], [10.44, 6.802, 5.67], [6.198, 2.78, 12.303], [10.389, 5.257, 6.143], [1.016, 10.234, 13.756], [3.793, 6.082, 8.279], [10.301, 0.283, 12.882], [9.614, 3.641, 9.706], [6.377, 1.253, 11.786], [3.939, 5.173, 5.167], [8.042, 10.459, 7.657], [7.034, 8.044, 7.534], [0.086, 0.824, 7.594], [4.993, 6.322, 7.236], [9.786, 8.22, 6.029], [7.77, 4.099, 6.65], [8.414, 8.781, 9.817], [9.235, 4.966, 8.87], [4.751, 0.791, 9.32], [6.305, 4.276, 5.992], [5.329, 0.082, 6.273], [0.364, 3.014, 10.516], [7.97, 1.132, 6.546], [10.423, 5.112, 7.778], [2.687, 8.388, 11.304], [10.243, 8.881, 18.164], [10.224, 5.389, 18.301], [6.111, 7.19, 23.912], [7.708, 8.633, 18.776], [4.937, 3.655, 20.25], [7.719, 5.706, 18.716], [4.357, 3.55, 16.587], [4.513, 8.764, 18.388], [8.873, 1.938, 22.15], [2.153, 8.935, 23.539], [4.74, 0.186, 22.439], [4.106, 0.48, 16.456], [9.987, 3.688, 22.439], [6.168, 5.319, 19.862], [6.151, 5.433, 21.956], [10.19, 7.221, 20.243], [9.276, 0.142, 16.574], [7.75, 1.734, 18.119], [8.552, 7.184, 23.965], [3.301, 0.186, 23.963], [3.624, 5.436, 22.151], [4.867, 5.551, 18.362], [0.86, 7.188, 23.911], [2.237, 3.766, 20.123], [6.111, 3.686, 23.914], [0.903, 8.934, 21.954], [3.301, 3.686, 23.967], [2.152, 5.436, 23.539], [8.552, 0.185, 23.963], [7.405, 8.935, 23.54], [2.219, 7.353, 19.482], [2.153, 1.934, 23.539], [1.964, 7.819, 16.342], [0.901, 5.436, 21.952], [2.256, 0.156, 20.105], [1.123, 9.038, 19.825], [5.4, 7.165, 20.38], [3.624, 1.937, 22.15], [8.875, 8.935, 22.15], [8.872, 5.437, 22.149], [9.057, 7.117, 18.412], [7.461, 3.579, 19.962], [1.71, 6.418, 13.748], [2.38, 5.264, 18.099], [8.552, 3.687, 23.966], [6.151, 1.928, 21.957], [3.48, 6.976, 17.813], [0.901, 1.927, 21.955], [3.644, 3.715, 18.561], [4.922, 0.215, 20.212], [7.404, 1.934, 23.541], [6.034, 8.998, 19.821], [3.661, 0.26, 18.335], [1.114, 5.467, 19.756], [1.198, 1.97, 19.864], [9.014, 3.683, 18.643], [4.738, 3.687, 22.443], [6.383, 1.876, 19.817], [3.301, 7.185, 23.964], [6.152, 8.934, 21.956], [5.103, 1.926, 18.281], [9.99, 0.187, 22.438], [7.404, 5.436, 23.541], [3.624, 8.936, 22.149], [0.861, 3.688, 23.908], [4.739, 7.188, 22.44], [6.111, 0.187, 23.912], [0.86, 0.186, 23.911], [10.177, 10.532, 20.295], [8.897, 0.1, 18.708], [3.99, 6.314, 15.879], [9.989, 7.186, 22.437], [8.399, 1.848, 16.011], [10.209, 2.723, 11.979], [8.945, 3.506, 16.606], [2.529, 2.03, 18.332], [4.673, 4.076, 14.092], [6.591, 1.824, 15.677], [2.393, 10.426, 12.988], [5.335, 0.23, 12.53], [7.933, 6.428, 15.045], [0.473, 8.736, 14.33], [8.77, 7.398, 16.412], [0.703, 9.344, 16.397], [3.954, 9.314, 12.469], [10.166, 1.907, 18.59], [5.257, 8.015, 11.851], [5.027, 1.922, 16.426], [6.736, 5.155, 15.681], [2.802, 7.15, 14.815], [0.229, 7.133, 13.3], [10.246, 3.775, 20.314], [3.759, 8.421, 14.06], [4.974, 4.85, 15.579], [7.428, 0.185, 20.106], [1.856, 9.889, 17.774]]}, "run_times": ["melt and quench of 2 cells with the learned potential PET-MAD, 64 runs (168 atoms): 2,241 to 5,120 s each on 4 vCPUs (AMD EPYC, Intel Xeon).", "r²SCAN relaxation, 128 runs (168 atoms): 85 to 1,260 s each on 16 vCPUs (AMD EPYC, Intel Xeon).", "HSE06 single point, 3 runs (168 atoms): 426 to 1,190 s each on 16 vCPUs (AMD EPYC, Intel Xeon)."]}